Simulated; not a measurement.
{"formula": "Sc2Ru2Al", "space_group": "Immm", "property": "optical response and colour of a metal", "method": {"name": "r²SCAN", "program": "dft", "known_error": "In our tests on 21 metals, its reflectance near 633 nm missed the measured one by 4 percentage points in the median, but by 19 to 28 in copper, TiN and AuAl₂, and in an earlier test by 38 in VN."}, "notes": ["The spectrum is that of independent particles, without local fields or spin–orbit coupling. The free electrons' damping isn't calculated, but taken as 0.1 eV. The transitions between bands are smeared by 0.1 eV, and their lifetimes, which would smooth peaks and dips, are left out.", "A reflectance is a flat surface's at normal incidence, and the colour is that of its mirror reflection in daylight. They and ε are means over polarisations. The film is free-standing and has that mean ε, and the sunlight is AM1.5G. The sphere is far smaller than the wavelength, and a value for a range is a mean over photon energy. The dip is the lowest clear local minimum from 390 to 750 nm, and its place is only rough.", "The lowest plasmon is taken as the first energy at which ε₁ rises through zero with an ε₂ under 2, or under 5 if that zero is sharp. The strongest peak of energy loss can lie far higher. Over 8 eV ε₁ often grazes zero, so the plasmon can be many eV wide, and another zero could have counted. Its energy hasn't been tested against measurement."], "structure": {"cell": {"a": 4.054, "b": 5.569, "c": 7.777}, "sites": [["Sc", "4i", 0, 0, 0.2922], ["Ru", "4g", 0, 0.2753, 0], ["Al", "2b", 0, 0.5, 0.5]], "relaxed_in": "r²SCAN", "starting_structure": "a calculated one from the Alexandria database"}, "values": {"unscreened_plasma_energy_of_free_electrons_eV": 3.77, "least_unscreened_plasma_energy_over_polarisations_eV": 3.32, "polarisation_of_plasmon_and_onset": "along b", "lowest_plasmon_eV": 14.7, "interband_onset_eV": null, "reflectance_percent": {"450 nm": 54, "550 nm": 55, "633 nm": 56, "650 nm": 55}, "permittivity_at_633_nm": {"ε1": 0.59, "ε2": 21}, "dip_in_reflectance": {"wavelength_nm": 410, "reflectance_percent": 50}, "interband_ε2": {"0.5 eV": 53, "0.75 eV": 40, "1 eV": 44, "1.25 eV": 35, "1.5 eV": 29, "2 eV": 21, "3 eV": 16, "5 eV": 8.4}, "colour_CIELAB": {"L*": 79, "a*": 2, "b*": 1, "C*": 2}, "sunlight_absorbed_by_an_opaque_piece_percent": 41, "daylight_through_a_10_nm_film_percent": 23, "width_of_hyperbolic_range_eV": 0.0, "absorption_of_a_small_sphere_in_water_um2_per_um3": {"400 to 700 nm": 14, "700 to 1350 nm": 4.6}, "mean_interband_ε2_from_800_to_2500_nm": 39}, "ground_state": {"method": "r²SCAN", "program": "dft", "energy_above_hull_meV_per_atom": 95, "magnetic_order": "none"}, "notes_on_the_results": {"notes": ["The free electrons' plasma energy is 3.77 eV (3.9 along a, 4.0 along b and 3.3 along c). The plasmon is given for light polarised along b, where the crystal conducts best. That polarisation's ε₁ first rises through zero at 1.77 eV, but with an ε₂ of 20 that is too damped to count as a plasmon. The lowest zero that is sharp, or has little loss, is the plasmon at 14.70 eV.", "For light polarised along b, the ε₂ of the transitions between bands is already over 1 at 0.3 eV, the lowest energy that is looked at, so no onset is given. A clear window, in which it stays under 1 just above the plasmon, is looked for only where the plasmon lies under 5 eV.", "At 633 nm, by axis, ε is −8.0 + 22i along a, 0.86 + 20i along b and 8.9 + 22i along c. Depending on the polarisation, it reflects 63% along a, 53% along b and 51% along c, a contrast of 12 points.", "The absorption of a small sphere of it in water has no strong, clear peak between 0.5 and 5 eV, but rises to 64 μm² per μm³ by 5 eV. The sphere's plasmon needs ε₁ near −3.5 and a small ε₂.", "From 0.54 eV to 3.26 eV, ε₁ is negative for one polarisation and positive for another. But to count as hyperbolic it has to be larger in size than ε₂ in both, and no such range is 0.05 eV wide. Within that stretch it comes nearest at 0.80 eV, where ε is 26 + 55i along a, −21 + 43i along b and 10 + 32i along c."]}, "run_times": {"this_property": ["r²SCAN single point with independent-particle optics (5 atoms, 768 k-points, 384-point k-mesh for the optics, 77 bands, k·p interpolation between the k-points): 40 s on 4 vCPUs (AMD EPYC)."]}}